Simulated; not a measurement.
{"material": "amorphous Sc₀.₉Si₀.₁O₁.₅₅ on Ge", "family": "amorphous insulators on silicon, germanium and other cubic channels", "design": {"channel": "Ge", "host": "Sc", "guest": "Si", "share": 0.1, "nitrogen": 0}, "what": "one periodic stack of amorphous Sc₀.₉Si₀.₁O₁.₅₅ and Ge(001), with two interfaces", "formula": "Sc46Ge88O95Si5", "method": "A stack is periodic, with two abrupt interfaces on Ge(001), and has no native oxide, interlayer, hydrogen or fixed charge. The insulator has just enough extra anions to take the electrons of the faces' cut bonds. The insulator was melted and quenched between the faces by the learned potential PET-MAD, with every mass set to 25 u, under restraints that keep the channel whole, its back bonds free of anions, the anions apart and the film unpolarised. Then r²SCAN relaxed it for up to about eight steps at one k-point, with the channel's inner planes held, and lined up the two sides by the potentials at their atoms. The insulator's edges are medians over 6 cells of the glass alone, which PET-MAD quenched and r²SCAN relaxed. They are from PBE0 with 1/ε∞ of exact exchange, in one snapshot of PET-MAD's zero-point and 300 K vibrations. The channel's edges are HSE06's at r²SCAN's lattice, with the valence edge raised as spin–orbit coupling raises r²SCAN's. The code is our DFT code, but for the channel's lattice and spin–orbit shift and the glass's ε∞, which are VASP's.", "check_against_measurements": {"summary": "This method failed its check, against internal photoemission from one group on 12 channels and photoemission from seven groups on silicon. Between channels, a change in the insulator's conduction edge over the channel's valence edge was 0.68 eV off (root mean square), where 0.5 was allowed and predicting no change gives 0.70. A change of insulator was 0.69 eV off for electrons, against 0.64, and 0.87 for holes, against 0.92. Without silica, both were about twice as far off as predicting no change. Against internal photoemission, the conduction edges of insulators other than silica lay 0.5 eV too low on silicon, on average, and 0.5 eV too high on germanium. Barriers for holes were 0.7 eV too high on average, and Al₂O₃'s and HfO₂'s on silicon 0.9 to 2.3 eV too high. Nine of the alloy channels weren't compared, SiGe among them. The channel's gap, which the barrier for electrons subtracts, is unchecked, as are the density, the permittivity and the bonds.", "properties": {}}, "caveats": ["The potential feels no long-range field, and it sets where the ions near the interface end up, and so the interface's dipole. Melting eight pairs again in r²SCAN moved their mean barriers by up to 0.7 eV, and the standard errors leave that out.", "A stack has a gap if r²SCAN gives it over 0.3 eV at its one k-point. The others are averaged in, and the mean is unsound if they are the majority.", "By our own rule, a cell is partly crystallised if its cations' strongest Bragg peak is over half a perfect crystal's. Glassy ones have 0.15 to 0.4 of it, and some lie between.", "The hybrid's gaps of these glasses can miss those of real films by about 2 eV either way. Silica's is 9.9 eV against a measured 8.9 (Afanas'ev and Stesmans, 2000)."], "this_stack": {"electron_barrier_ev": 2.903, "hole_barrier_ev": 2.643, "r2scan_gap_at_one_k_point_ev": 0.455}, "mean_of_all_stacks": {"electron_barrier_ev": 2.88, "hole_barrier_ev": 2.667, "percent_with_a_gap": 100.0}, "partly_crystallised": false, "strongest_bragg_peak_of_the_cations": 0.259, "mean_atom_of_the_channel_faces": {"bonds_to_insulator_anions": 2.0, "bonds_to_insulator_cations": 0.0, "bonds_along_the_face": 0.0, "share_with_under_four_bonds": 0.062}, "largest_force_left_ev_angstrom": 0.036, "quench_ps": 13.8, "structure_from_learned_potential": {"lattice_angstrom": [[11.361, 0.0, 0.0], [0.0, 11.361, 0.0], [0.0, 0.0, 31.955]], "sites_fractional": [["Ge", 0.9921, 0.9842, 0.4407], ["Ge", 0.2825, 0.2647, 0.4414], ["Ge", 0.0035, 0.5037, 0.4537], ["Ge", 0.2292, 0.7099, 0.4519], ["Ge", 0.5221, 0.0198, 0.4453], ["Ge", 0.7626, 0.2062, 0.4683], ["Ge", 0.5038, 0.4646, 0.4483], ["Ge", 0.7924, 0.7683, 0.4406], ["Ge", 0.1264, 0.3822, 0.404], ["Ge", 0.3874, 0.126, 0.3969], ["Ge", 0.1364, 0.8633, 0.4024], ["Ge", 0.3819, 0.6125, 0.406], ["Ge", 0.6491, 0.3568, 0.4032], ["Ge", 0.8721, 0.1326, 0.4031], ["Ge", 0.6339, 0.8748, 0.4026], ["Ge", 0.8961, 0.6218, 0.3979], ["Ge", 0.0032, 0.2544, 0.3584], ["Ge", 0.2529, 0.9984, 0.3574], ["Ge", 0.0078, 0.7541, 0.3543], ["Ge", 0.2529, 0.501, 0.3572], ["Ge", 0.5097, 0.2581, 0.355], ["Ge", 0.7503, 0.004, 0.3569], ["Ge", 0.5002, 0.7487, 0.3597], ["Ge", 0.7518, 0.5018, 0.3577], ["Ge", 0.125, 0.125, 0.3111], ["Ge", 0.375, 0.375, 0.3111], ["Ge", 0.125, 0.625, 0.3111], ["Ge", 0.375, 0.875, 0.3111], ["Ge", 0.625, 0.125, 0.3111], ["Ge", 0.875, 0.375, 0.3111], ["Ge", 0.625, 0.625, 0.3111], ["Ge", 0.875, 0.875, 0.3111], ["Ge", 0.0, 0.0, 0.2666], ["Ge", 0.25, 0.25, 0.2666], ["Ge", 0.0, 0.5, 0.2666], ["Ge", 0.25, 0.75, 0.2666], ["Ge", 0.5, 0.0, 0.2666], ["Ge", 0.75, 0.25, 0.2666], ["Ge", 0.5, 0.5, 0.2666], ["Ge", 0.75, 0.75, 0.2666], ["Ge", 0.125, 0.375, 0.2222], ["Ge", 0.375, 0.125, 0.2222], ["Ge", 0.125, 0.875, 0.2222], ["Ge", 0.375, 0.625, 0.2222], ["Ge", 0.625, 0.375, 0.2222], ["Ge", 0.875, 0.125, 0.2222], ["Ge", 0.625, 0.875, 0.2222], ["Ge", 0.875, 0.625, 0.2222], ["Ge", 0.0, 0.25, 0.1778], ["Ge", 0.25, 0.0, 0.1778], ["Ge", 0.0, 0.75, 0.1778], ["Ge", 0.25, 0.5, 0.1778], ["Ge", 0.5, 0.25, 0.1778], ["Ge", 0.75, 0.0, 0.1778], ["Ge", 0.5, 0.75, 0.1778], ["Ge", 0.75, 0.5, 0.1778], ["Ge", 0.125, 0.125, 0.1333], ["Ge", 0.375, 0.375, 0.1333], ["Ge", 0.125, 0.625, 0.1333], ["Ge", 0.375, 0.875, 0.1333], ["Ge", 0.625, 0.125, 0.1333], ["Ge", 0.875, 0.375, 0.1333], ["Ge", 0.625, 0.625, 0.1333], ["Ge", 0.875, 0.875, 0.1333], ["Ge", 0.993, 0.0054, 0.0864], ["Ge", 0.2521, 0.2469, 0.0914], ["Ge", 0.9993, 0.5062, 0.085], ["Ge", 0.2514, 0.7482, 0.0858], ["Ge", 0.4986, 0.9987, 0.0899], ["Ge", 0.754, 0.253, 0.0859], ["Ge", 0.5018, 0.5015, 0.0879], ["Ge", 0.754, 0.754, 0.0879], ["Ge", 0.1387, 0.3738, 0.0472], ["Ge", 0.3728, 0.1214, 0.0472], ["Ge", 0.122, 0.8805, 0.0439], ["Ge", 0.3825, 0.6228, 0.0406], ["Ge", 0.6335, 0.3856, 0.0421], ["Ge", 0.8768, 0.1362, 0.0361], ["Ge", 0.627, 0.8833, 0.0453], ["Ge", 0.8797, 0.6454, 0.0385], ["Ge", 0.0393, 0.2482, 0.9966], ["Ge", 0.2346, 0.0163, 1.0], ["Ge", 0.9954, 0.7934, 0.9902], ["Ge", 0.2904, 0.4572, 0.0006], ["Ge", 0.4978, 0.2501, 0.0069], ["Ge", 0.7017, 0.0405, 0.9975], ["Ge", 0.5258, 0.743, 0.9997], ["Ge", 0.7355, 0.5372, 0.9962], ["O", 0.4813, 0.3562, 0.7514], ["O", 0.0758, 0.7498, 0.9465], ["O", 0.1514, 0.1698, 0.6432], ["O", 0.686, 0.3862, 0.8806], ["O", 0.7461, 0.9179, 0.5404], ["O", 0.39, 0.3399, 0.9795], ["O", 0.8811, 0.5798, 0.8693], ["O", 0.0078, 0.3389, 0.956], ["O", 0.6319, 0.1902, 0.7281], ["O", 0.0184, 0.0762, 0.5762], ["O", 0.146, 0.4484, 0.7311], ["Sc", 0.1847, 0.0174, 0.6095], ["Sc", 0.915, 0.9649, 0.5341], ["O", 0.7678, 0.2468, 0.8191], ["O", 0.1301, 0.6656, 0.674], ["Sc", 0.8173, 0.4436, 0.8352], ["O", 0.8384, 0.8188, 0.6266], ["Sc", 0.0523, 0.519, 0.6502], ["O", 0.9738, 0.6973, 0.7862], ["Sc", 0.8956, 0.6481, 0.5776], ["O", 0.134, 0.0008, 0.8846], ["O", 0.5318, 0.8541, 0.8727], ["O", 0.0856, 0.5988, 0.5812], ["Sc", 0.5399, 0.4546, 0.8578], ["Si", 0.7288, 0.2546, 0.6985], ["Sc", 0.2314, 0.1214, 0.9126], ["O", 0.4867, 0.8133, 0.9524], ["Sc", 0.0757, 0.6338, 0.7359], ["Sc", 0.3696, 0.8724, 0.5392], ["O", 0.3041, 0.7156, 0.8857], ["O", 0.1064, 0.7792, 0.8497], ["O", 0.3364, 0.3816, 0.566], ["Sc", 0.1669, 0.4455, 0.5647], ["Sc", 0.4594, 0.2225, 0.7051], ["O", 0.8868, 0.8746, 0.8885], ["O", 0.8656, 0.499, 0.544], ["O", 0.3932, 0.5602, 0.7428], ["O", 0.7989, 0.1542, 0.6732], ["O", 0.9187, 0.3436, 0.878], ["O", 0.2106, 0.29, 0.7978], ["Sc", 0.1807, 0.8329, 0.9063], ["Sc", 0.7776, 0.9695, 0.661], ["O", 0.04, 0.8266, 0.7266], ["O", 0.9858, 0.3376, 0.6715], ["O", 0.2031, 0.056, 0.7858], ["O", 0.7631, 0.8634, 0.7145], ["O", 0.5705, 0.6315, 0.8534], ["Si", 0.8488, 0.9591, 0.9264], ["O", 0.1233, 0.5038, 0.8749], ["Si", 0.1278, 0.1795, 0.7852], ["O", 0.7124, 0.666, 0.5682], ["Sc", 0.6255, 0.0437, 0.5356], ["O", 0.8165, 0.1361, 0.5151], ["Sc", 0.1499, 0.2891, 0.6904], ["Sc", 0.077, 0.3438, 0.8462], ["O", 0.0363, 0.1713, 0.8245], ["O", 0.0384, 0.0393, 0.4897], ["O", 0.5204, 0.921, 0.5715], ["Sc", 0.2794, 0.4407, 0.9016], ["O", 0.7689, 0.3494, 0.4899], ["O", 0.3315, 0.9521, 0.6372], ["Sc", 0.6613, 0.2223, 0.6099], ["O", 0.4439, 0.5078, 0.9066], ["Sc", 0.9692, 0.3817, 0.7415], ["Sc", 0.1374, 0.1366, 0.5314], ["Sc", 0.9985, 0.8309, 0.6616], ["O", 0.659, 0.5951, 0.6999], ["O", 0.3224, 0.3104, 0.6836], ["Sc", 0.1282, 0.8519, 0.7866], ["Sc", 0.4711, 0.6872, 0.9021], ["Sc", 0.1437, 0.768, 0.5595], ["O", 0.2627, 0.1915, 0.4897], ["O", 0.6751, 0.3436, 0.6624], ["O", 0.069, 0.3111, 0.5395], ["O", 0.8733, 0.0889, 0.9054], ["O", 0.123, 0.6046, 0.4698], ["Sc", 0.3725, 0.7309, 0.7468], ["Sc", 0.2127, 0.6281, 0.8396], ["Sc", 0.3993, 0.2564, 0.5314], ["Sc", 0.4984, 0.999, 0.628], ["O", 0.774, 0.7918, 0.8129], ["O", 0.8882, 0.5609, 0.6323], ["Sc", 0.5609, 0.5301, 0.7487], ["Si", 0.3453, 0.0266, 0.776], ["O", 0.6522, 0.4599, 0.7983], ["Sc", 0.8875, 0.3228, 0.5403], ["Sc", 0.6277, 0.2854, 0.7852], ["O", 0.3839, 0.0895, 0.7338], ["Sc", 0.7088, 0.5538, 0.5183], ["O", 0.4385, 0.0621, 0.8131], ["O", 0.8837, 0.8847, 0.4637], ["O", 0.614, 0.0968, 0.8733], ["O", 0.821, 0.5018, 0.9543], ["Sc", 0.7913, 0.4942, 0.6781], ["Si", 0.4871, 0.1393, 0.8532], ["Sc", 0.9825, 0.0238, 0.8551], ["Sc", 0.3075, 0.2757, 0.6204], ["O", 0.1724, 0.4043, 0.6244], ["Sc", 0.9575, 0.4741, 0.9183], ["O", 0.2099, 0.6864, 0.777], ["O", 0.9165, 0.9233, 0.9704], ["O", 0.3985, 0.352, 0.4669], ["O", 0.7103, 0.9665, 0.9449], ["Sc", 0.3099, 0.4242, 0.7688], ["O", 0.3184, 0.7478, 0.5839], ["O", 0.6237, 0.6361, 0.9767], ["O", 0.2153, 0.9495, 0.5498], ["O", 0.419, 0.7626, 0.6891], ["O", 0.5495, 0.7291, 0.7629], ["O", 0.4034, 0.1005, 0.8931], ["O", 0.9744, 0.9362, 0.8018], ["O", 0.5577, 0.2057, 0.5558], ["O", 0.7443, 0.6778, 0.4799], ["Sc", 0.8774, 0.8336, 0.7622], ["Sc", 0.5338, 0.9702, 0.9155], ["Sc", 0.2893, 0.7777, 0.6433], ["O", 0.5482, 0.5133, 0.4969], ["O", 0.6209, 0.1267, 0.4705], ["O", 0.9699, 0.4194, 0.8011], ["O", 0.8343, 0.2627, 0.5953], ["O", 0.6836, 0.0511, 0.6078], ["O", 0.4891, 0.1766, 0.6429], ["O", 0.3287, 0.4933, 0.8283], ["O", 0.2873, 0.1577, 0.5728], ["O", 0.269, 0.7648, 0.5009], ["Sc", 0.6865, 0.8265, 0.5891], ["O", 0.6109, 0.8752, 0.6508], ["Sc", 0.6076, 0.7732, 0.8224], ["O", 0.4745, 0.973, 0.4951], ["O", 0.2097, 0.2807, 0.8903], ["Sc", 0.6102, 0.7673, 0.7006], ["O", 0.1484, 0.1392, 0.9758], ["O", 0.7919, 0.3506, 0.7291], ["Sc", 0.9206, 0.7332, 0.8462], ["O", 0.9746, 0.7993, 0.548], ["O", 0.0658, 0.2104, 0.7411], ["O", 0.9561, 0.0009, 0.6584], ["O", 0.5033, 0.2728, 0.8364], ["Sc", 0.958, 0.174, 0.6335], ["O", 0.2216, 0.5036, 0.9555], ["O", 0.5808, 0.1344, 0.9771], ["O", 0.2771, 0.9619, 0.9502], ["O", 0.1275, 0.8469, 0.6207], ["O", 0.9353, 0.5419, 0.7125], ["Sc", 0.7583, 0.2273, 0.8785], ["O", 0.3238, 0.8855, 0.7757]]}, "structure_after_r2scan": {"lattice_angstrom": [[11.361, 0.0, 0.0], [0.0, 11.361, 0.0], [0.0, 0.0, 31.955]], "sites_fractional": [["Ge", 0.9822, 0.9768, 0.4415], ["Ge", 0.2706, 0.2606, 0.4413], ["Ge", 0.999, 0.5018, 0.457], ["Ge", 0.2233, 0.7098, 0.4515], ["Ge", 0.513, 0.014, 0.4452], ["Ge", 0.7583, 0.1921, 0.468], ["Ge", 0.4896, 0.4608, 0.4508], ["Ge", 0.7818, 0.7631, 0.4399], ["Ge", 0.1183, 0.3815, 0.4047], ["Ge", 0.3793, 0.1232, 0.3981], ["Ge", 0.1299, 0.8624, 0.4015], ["Ge", 0.3761, 0.6117, 0.4044], ["Ge", 0.632, 0.3704, 0.4006], ["Ge", 0.8667, 0.1283, 0.4016], ["Ge", 0.627, 0.8723, 0.4024], ["Ge", 0.8928, 0.6186, 0.3999], ["Ge", 0.0019, 0.252, 0.3579], ["Ge", 0.2496, 0.996, 0.3566], ["Ge", 0.0023, 0.7488, 0.3545], ["Ge", 0.2482, 0.495, 0.3573], ["Ge", 0.5046, 0.2516, 0.3554], ["Ge", 0.7462, 0.9991, 0.3564], ["Ge", 0.4982, 0.7463, 0.3586], ["Ge", 0.7532, 0.5029, 0.3571], ["Ge", 0.125, 0.125, 0.3111], ["Ge", 0.375, 0.375, 0.3111], ["Ge", 0.125, 0.625, 0.3111], ["Ge", 0.375, 0.875, 0.3111], ["Ge", 0.625, 0.125, 0.3111], ["Ge", 0.875, 0.375, 0.3111], ["Ge", 0.625, 0.625, 0.3111], ["Ge", 0.875, 0.875, 0.3111], ["Ge", 0.0, 0.0, 0.2666], ["Ge", 0.25, 0.25, 0.2666], ["Ge", 0.0, 0.5, 0.2666], ["Ge", 0.25, 0.75, 0.2666], ["Ge", 0.5, 0.0, 0.2666], ["Ge", 0.75, 0.25, 0.2666], ["Ge", 0.5, 0.5, 0.2666], ["Ge", 0.75, 0.75, 0.2666], ["Ge", 0.125, 0.375, 0.2222], ["Ge", 0.375, 0.125, 0.2222], ["Ge", 0.125, 0.875, 0.2222], ["Ge", 0.375, 0.625, 0.2222], ["Ge", 0.625, 0.375, 0.2222], ["Ge", 0.875, 0.125, 0.2222], ["Ge", 0.625, 0.875, 0.2222], ["Ge", 0.875, 0.625, 0.2222], ["Ge", 0.0, 0.25, 0.1778], ["Ge", 0.25, 0.0, 0.1778], ["Ge", 0.0, 0.75, 0.1778], ["Ge", 0.25, 0.5, 0.1778], ["Ge", 0.5, 0.25, 0.1778], ["Ge", 0.75, 0.0, 0.1778], ["Ge", 0.5, 0.75, 0.1778], ["Ge", 0.75, 0.5, 0.1778], ["Ge", 0.125, 0.125, 0.1333], ["Ge", 0.375, 0.375, 0.1333], ["Ge", 0.125, 0.625, 0.1333], ["Ge", 0.375, 0.875, 0.1333], ["Ge", 0.625, 0.125, 0.1333], ["Ge", 0.875, 0.375, 0.1333], ["Ge", 0.625, 0.625, 0.1333], ["Ge", 0.875, 0.875, 0.1333], ["Ge", 0.9901, 0.0062, 0.0867], ["Ge", 0.2492, 0.2477, 0.0914], ["Ge", 0.9988, 0.5061, 0.0859], ["Ge", 0.2489, 0.7482, 0.0862], ["Ge", 0.4961, 0.9989, 0.0903], ["Ge", 0.7524, 0.2531, 0.0866], ["Ge", 0.4997, 0.5023, 0.0885], ["Ge", 0.7518, 0.7553, 0.0881], ["Ge", 0.1327, 0.3723, 0.0468], ["Ge", 0.367, 0.1186, 0.0471], ["Ge", 0.1162, 0.8785, 0.0442], ["Ge", 0.3757, 0.6194, 0.0407], ["Ge", 0.6298, 0.384, 0.0435], ["Ge", 0.8705, 0.134, 0.0357], ["Ge", 0.6195, 0.88, 0.0451], ["Ge", 0.8764, 0.6426, 0.0394], ["Ge", 0.031, 0.2464, 0.9967], ["Ge", 0.2265, 0.0136, 0.0001], ["Ge", 0.986, 0.7914, 0.9913], ["Ge", 0.2843, 0.4536, 0.9999], ["Ge", 0.4924, 0.2499, 0.009], ["Ge", 0.6912, 0.0384, 0.9982], ["Ge", 0.5188, 0.7377, 0.0002], ["Ge", 0.7312, 0.5341, 0.9987], ["O", 0.462, 0.3472, 0.7523], ["O", 0.0615, 0.7457, 0.9469], ["O", 0.1347, 0.1619, 0.6432], ["O", 0.673, 0.3786, 0.8825], ["O", 0.7342, 0.9148, 0.5425], ["O", 0.3849, 0.3371, 0.9811], ["O", 0.8596, 0.5705, 0.8688], ["O", 0.9996, 0.3317, 0.9548], ["O", 0.6148, 0.1822, 0.7281], ["O", 0.0034, 0.0676, 0.5766], ["O", 0.1261, 0.4422, 0.7305], ["Sc", 0.165, 0.0072, 0.6102], ["Sc", 0.9036, 0.9558, 0.5353], ["O", 0.7477, 0.2387, 0.8197], ["O", 0.1109, 0.6601, 0.6751], ["Sc", 0.8011, 0.4324, 0.8345], ["O", 0.8206, 0.8148, 0.6286], ["Sc", 0.0352, 0.5121, 0.6513], ["O", 0.953, 0.6919, 0.7872], ["Sc", 0.8827, 0.6364, 0.5775], ["O", 0.1165, 0.9964, 0.885], ["O", 0.5076, 0.8485, 0.8725], ["O", 0.0709, 0.5879, 0.5822], ["Sc", 0.5295, 0.4463, 0.8595], ["Si", 0.7122, 0.2481, 0.699], ["Sc", 0.2142, 0.1173, 0.9131], ["O", 0.4748, 0.8019, 0.9522], ["Sc", 0.0535, 0.6276, 0.7364], ["Sc", 0.3548, 0.8698, 0.5404], ["O", 0.2802, 0.7046, 0.885], ["O", 0.0825, 0.7755, 0.8502], ["O", 0.3217, 0.3699, 0.5683], ["Sc", 0.153, 0.4333, 0.5677], ["Sc", 0.441, 0.2128, 0.7065], ["O", 0.8671, 0.8675, 0.8896], ["O", 0.8454, 0.4896, 0.5439], ["O", 0.3738, 0.5523, 0.7459], ["O", 0.7848, 0.1485, 0.6744], ["O", 0.9016, 0.3325, 0.8772], ["O", 0.1911, 0.2777, 0.7963], ["Sc", 0.163, 0.8281, 0.9058], ["Sc", 0.7593, 0.9638, 0.6627], ["O", 0.0157, 0.8194, 0.7273], ["O", 0.9659, 0.3327, 0.6712], ["O", 0.1814, 0.0455, 0.7836], ["O", 0.7383, 0.8602, 0.7161], ["O", 0.5461, 0.6254, 0.8517], ["Si", 0.8326, 0.9528, 0.9276], ["O", 0.0967, 0.4961, 0.8768], ["Si", 0.106, 0.1692, 0.7839], ["O", 0.7003, 0.6621, 0.5686], ["Sc", 0.6097, 0.0357, 0.5358], ["O", 0.8128, 0.1283, 0.5149], ["Sc", 0.131, 0.2844, 0.6895], ["Sc", 0.061, 0.3346, 0.8456], ["O", 0.0165, 0.1623, 0.8237], ["O", 0.0286, 0.0304, 0.4901], ["O", 0.5066, 0.9163, 0.5716], ["Sc", 0.2601, 0.4369, 0.8993], ["O", 0.7622, 0.3376, 0.4857], ["O", 0.3148, 0.9425, 0.6366], ["Sc", 0.6442, 0.216, 0.6105], ["O", 0.4263, 0.5012, 0.9059], ["Sc", 0.9506, 0.3731, 0.7412], ["Sc", 0.1244, 0.1291, 0.5322], ["Sc", 0.9804, 0.8245, 0.662], ["O", 0.6392, 0.5875, 0.7011], ["O", 0.3037, 0.2991, 0.686], ["Sc", 0.1052, 0.8453, 0.7866], ["Sc", 0.448, 0.6803, 0.9008], ["Sc", 0.1305, 0.7589, 0.5596], ["O", 0.2475, 0.1895, 0.4901], ["O", 0.6589, 0.3361, 0.6626], ["O", 0.0539, 0.302, 0.5424], ["O", 0.8575, 0.0821, 0.9063], ["O", 0.1178, 0.6073, 0.4698], ["Sc", 0.3513, 0.723, 0.7479], ["Sc", 0.1822, 0.6214, 0.8396], ["Sc", 0.3838, 0.2471, 0.5324], ["Sc", 0.481, 0.9924, 0.6283], ["O", 0.7513, 0.785, 0.8134], ["O", 0.8711, 0.5554, 0.6329], ["Sc", 0.5418, 0.5222, 0.7501], ["Si", 0.3258, 0.0173, 0.7772], ["O", 0.6338, 0.4503, 0.7995], ["Sc", 0.8722, 0.3134, 0.5398], ["Sc", 0.6083, 0.2763, 0.7856], ["O", 0.3708, 0.0748, 0.7347], ["Sc", 0.6941, 0.5542, 0.519], ["O", 0.4134, 0.0598, 0.815], ["O", 0.873, 0.8787, 0.4636], ["O", 0.5952, 0.089, 0.8736], ["O", 0.8092, 0.495, 0.9554], ["Sc", 0.7726, 0.4884, 0.6784], ["Si", 0.4678, 0.1342, 0.8547], ["Sc", 0.9644, 0.0167, 0.8556], ["Sc", 0.2945, 0.2617, 0.6221], ["O", 0.1581, 0.3951, 0.6275], ["Sc", 0.9402, 0.4653, 0.9171], ["O", 0.1866, 0.6803, 0.7773], ["O", 0.9017, 0.9175, 0.9713], ["O", 0.3872, 0.3468, 0.4669], ["O", 0.6943, 0.9618, 0.9458], ["Sc", 0.2872, 0.4148, 0.7688], ["O", 0.3033, 0.7408, 0.5838], ["O", 0.6193, 0.632, 0.9794], ["O", 0.1962, 0.9402, 0.5504], ["O", 0.398, 0.7538, 0.6901], ["O", 0.5287, 0.722, 0.7631], ["O", 0.387, 0.0966, 0.8953], ["O", 0.952, 0.93, 0.8023], ["O", 0.5441, 0.1972, 0.5558], ["O", 0.7246, 0.6763, 0.4789], ["Sc", 0.8544, 0.8287, 0.763], ["Sc", 0.5157, 0.9619, 0.916], ["Sc", 0.272, 0.7689, 0.6434], ["O", 0.5349, 0.5018, 0.4997], ["O", 0.6159, 0.1179, 0.4694], ["O", 0.9538, 0.4117, 0.8008], ["O", 0.8162, 0.2525, 0.5945], ["O", 0.6646, 0.0448, 0.6105], ["O", 0.4669, 0.1716, 0.643], ["O", 0.291, 0.4821, 0.829], ["O", 0.2746, 0.1459, 0.573], ["O", 0.2648, 0.7633, 0.5001], ["Sc", 0.672, 0.8212, 0.5907], ["O", 0.5911, 0.8663, 0.651], ["Sc", 0.584, 0.7694, 0.8221], ["O", 0.4628, 0.9713, 0.4953], ["O", 0.1936, 0.2744, 0.8891], ["Sc", 0.5888, 0.76, 0.7015], ["O", 0.1402, 0.1365, 0.9768], ["O", 0.7726, 0.3447, 0.73], ["Sc", 0.8962, 0.7266, 0.8468], ["O", 0.9605, 0.7892, 0.5488], ["O", 0.0438, 0.2025, 0.74], ["O", 0.9401, 0.9945, 0.6584], ["O", 0.4853, 0.268, 0.8382], ["Sc", 0.9408, 0.1666, 0.6335], ["O", 0.2128, 0.4967, 0.9553], ["O", 0.5752, 0.1365, 0.9785], ["O", 0.2634, 0.9564, 0.9502], ["O", 0.1108, 0.8369, 0.6208], ["O", 0.9156, 0.5346, 0.7128], ["Sc", 0.7421, 0.2192, 0.8794], ["O", 0.3067, 0.8761, 0.7789]]}, "definitions": "The barrier for holes is the channel's valence edge less the insulator's, and that for electrons is the insulator's conduction edge less the channel's. By our own rule, the glass's valence edge passes over one filled level for every 20 anions, which in oxides usually puts it 0.2 to 0.7 eV under the highest, and with nitrogen can put it further. Its conduction edge passes over up to as many empty levels that are spread over fewer than ten atoms.", "run_times": ["r²SCAN and HSE06 on the channel's crystal in our DFT code (8 atoms): 44 s on 16 vCPUs (Intel Xeon).", "melt, quench and vibrations of the glass with PET-MAD, 6 runs (107 atoms): 1,843 to 2,151 s each on 4 vCPUs (AMD EPYC).", "r²SCAN relaxation of the glass in our DFT code, 6 runs (107 atoms): 164 to 900 s each on 16 vCPUs (AMD EPYC, Intel Xeon).", "levels of the glass in our DFT code, once with HSE06 and twice with dielectric-dependent PBE0, 6 runs (107 atoms): 231 to 603 s each on 16 vCPUs (AMD EPYC, Intel Xeon).", "melt and quench of the insulator on the channel with PET-MAD, 10 runs (234 atoms): 520 to 1,463 s each on 16 vCPUs (AMD EPYC, Intel Xeon).", "r²SCAN relaxation of the stack in our DFT code, 10 runs (234 atoms): 180 to 473 s each on 16 vCPUs (AMD EPYC, Intel Xeon)."]}